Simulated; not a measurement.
{"formula": "YbCd(OH)2Br2", "space_group": "P3m1", "property": "band gap", "method": {"name": "HSE06, without phonons or spin–orbit coupling", "program": "dft", "known_error": "In our tests on two compounds of divalent ytterbium, HSE06's gap without spin–orbit coupling was 0.3 and 0.85 eV narrower than the measured one."}, "notes": ["HSE06 with spin–orbit coupling isn't set up here for magnets.", "Spin–orbit coupling, which is left out, may change this gap.", "The remaining notes are on the crystal's structure and ground state.", "r²SCAN binds trivalent Yb too weakly, by about 0.6 eV for each Yb atom beyond its usual error, and divalent YbCl₂ by 0.4, in our tests against measurement.", "r²SCAN+rVV10 can give a metal moments that are too large, or that the real one lacks, and can choose the wrong order."], "caution": "Some of these results are doubtful; see the notes after them.", "values": {"band_gap_eV": 0.36, "gap_type": "indirect", "valence_top_at": "H", "conduction_bottom_at": "Γ", "least_direct_gap_eV": 0.5, "least_direct_gap_at": "Γ", "band_gap_with_spin_orbit_eV": null}, "structure": {"cell": {"a": 3.852, "c": 10.352}, "sites": [["Yb", "1a", 0, 0, 0], ["Cd", "1b", "1/3", "2/3", 0.4886], ["O", "1c", "2/3", "1/3", 0.0622], ["O", "1c", "2/3", "1/3", 0.5482], ["H", "1c", "2/3", "1/3", 0.1561], ["H", "1c", "2/3", "1/3", 0.642], ["Br", "1a", 0, 0, 0.3004], ["Br", "1b", "1/3", "2/3", 0.8124]], "relaxed_in": "r²SCAN+rVV10", "starting_structure": "a calculated one from the Open Quantum Materials Database"}, "ground_state": {"method": "r²SCAN+rVV10", "program": "dft", "energy_above_hull_meV_per_atom": 67, "band_gap_eV": 0.0, "band_gap_with_spin_orbit_eV": 0.0, "magnetic_order": "ferromagnetic", "kind_of_order_is_decided_in_this_method": false}, "notes_on_the_results": {"notes": ["HSE06 loses the moments that r²SCAN+rVV10 has, so its result is for a state without any.", "The remaining notes are on the crystal's structure and ground state.", "The magnetic order is undecided, since the lowest states are too close to rank with confidence.", "r²SCAN puts ytterbium's filled 4f states too high, which often closes a gap, and then makes its magnetic order unreliable. In that functional the crystal's electrons nearly fill whole bands, so the real one may well be a semiconductor.", "Spin–orbit coupling takes the ground state's density of states at the Fermi level from 0.40 to 0.64 per eV per atom. So large a change may come from a sharp peak, and is then unreliable.", "Spin–orbit coupling takes the ground state's largest spin moment from 0.18 to 0.12 μB.", "Its moment on Yb probably comes from its 4f states lying too high, since divalent Yb has none."]}, "run_times": {"this_property": ["HSE06 single point with band energies, 2 runs (8 atoms, 144 k-points, spin-polarised): 3.1 min (bands at 3 k-points) and 3.5 min (bands at 4 k-points) on 16 vCPUs (Intel Xeon)."]}}